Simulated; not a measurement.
{"formula": "Cs3B6H12S4Br", "space_group": "P6_3mc", "property": "electronic permittivity and Born charges", "method": {"name": "HSE06 perturbation theory, with the ions held, on the structure from r²SCAN", "program": "dft", "known_error": "In our tests of HSE06 on 19 crystals without moments, the electronic permittivity was typically 2% from the measured one, and at worst 35% too low."}, "notes": ["The indices and the reflectance, at normal incidence, hold well below the gap and above the vibrations, and the polarisability is by Clausius and Mossotti's relation. A single permittivity is a mean over directions, and the single index and the reflectance follow from the mean electronic permittivity. The principal indices are listed lowest first, and the birefringence is their spread.", "Tensors have x along a and y in the plane of a and b, and a Born tensor is that of the atom at its site's listed position, with a row for each direction of the field. An element's sites are numbered in the structure's order.", "The structure's stability wasn't tested in HSE06.", "The remaining notes are on the crystal's structure and ground state.", "The gap in r²SCAN is typically 20 to 30% too narrow, by our tests."], "values": {"electronic_permittivity": 2.89, "refractive_index": 1.7, "principal_refractive_indices": [1.7, 1.7, 1.703], "birefringence": 0.003, "reflectance_below_the_gap": 0.067, "electronic_polarisability_Å3_per_formula_unit": 38.4, "electronic_permittivity_tensor": [[2.89, 0, 0], [0, 2.89, 0], [0, 0, 2.9]], "born_charges_e": [{"site": "Cs", "mean": 1.39, "tensor": [[1.31, 0.07, 0.01], [0.07, 1.4, 0], [0, 0, 1.45]]}, {"site": "B1", "mean": 0.61, "tensor": [[0.66, -0.3, -0.08], [-0.3, 0.31, 0.05], [-0.07, 0.04, 0.87]]}, {"site": "B2", "mean": 0.64, "tensor": [[0.69, 0.17, 0.28], [0.17, 0.88, -0.16], [0.26, -0.15, 0.36]]}, {"site": "H1", "mean": -0.35, "tensor": [[-0.18, -0.06, -0.14], [-0.06, -0.25, 0.08], [-0.03, 0.02, -0.61]]}, {"site": "H2", "mean": -0.34, "tensor": [[-0.52, 0.14, 0.1], [0.14, -0.36, -0.06], [0.02, -0.01, -0.13]]}, {"site": "H3", "mean": -0.33, "tensor": [[-0.31, -0.18, -0.08], [-0.24, -0.37, -0.07], [-0.12, -0.08, -0.32]]}, {"site": "S1", "mean": -0.62, "tensor": [[-0.55, 0, 0], [0, -0.55, 0], [0, 0, -0.75]]}, {"site": "S2", "mean": -0.65, "tensor": [[-0.69, 0.05, 0.04], [0.05, -0.64, -0.02], [0.02, -0.01, -0.62]]}, {"site": "Br", "mean": -1.31, "tensor": [[-1.29, 0, 0], [0, -1.29, 0], [0, 0, -1.33]]}]}, "structure": {"cell": {"a": 10.479, "c": 8.735}, "sites": [["Cs", "6c", 0.159, 0.841, 0], ["B", "6c", 0.2349, 0.7651, 0.3727], ["B", "6c", 0.432, 0.568, 0.662], ["H", "6c", 0.4297, 0.5703, 0.8003], ["H", "6c", 0.4939, 0.5061, 0.6113], ["H", "12d", 0.1089, 0.4107, 0.329], ["S", "2b", "1/3", "2/3", 0.2904], ["S", "6c", 0.2311, 0.7689, 0.5925], ["Br", "2a", 0, 0, 0.2528]], "relaxed_in": "r²SCAN", "starting_structure": "a calculated one from the Materials Project"}, "ground_state": {"method": "r²SCAN", "program": "dft", "energy_above_hull_meV_per_atom": 0, "magnetic_order": "none"}, "run_times": {"this_property": ["HSE06 single point (52 atoms, 2×2×2 k-mesh): 14 s on 16 vCPUs (AMD EPYC).", "HSE06 DFPT permittivity and Born charges with their ground state (52 atoms, 2×2×2 k-mesh, further k-points of its own for the field's response): 94 s on 32 vCPUs (Intel Xeon).", "Together these used 54 vCPU-minutes."]}}